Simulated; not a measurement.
{"material": "amorphous Nb₀.₇Tm₀.₃O₂.₂ on Si", "family": "amorphous insulators on silicon, germanium and other cubic channels", "design": {"channel": "Si", "host": "Nb", "guest": "Tm", "share": 0.3, "nitrogen": 0}, "what": "one cell of amorphous Nb₀.₇Tm₀.₃O₂.₂", "formula": "Nb21Tm9O66", "method": "Quenched from the melt with the learned potential PET-MAD, which also gave the vibrations, and relaxed with its cell in r²SCAN (our DFT code). The gap with vibrations is from one snapshot, so its difference from the gap at rest is noisy. A gap is at Γ. It passes over one filled level for every 20 anions, and up to as many empty ones that are spread over fewer than ten atoms. Our DFT code is version 0.2.0, and VASP is version 6.6.1, in our patched build r10. PET-MAD gives forces in two ways, as the gradient of its energy and by a quicker direct prediction, which needn't agree with it. This cell was quenched with the gradient, and the glasses in the method's own check against measurements with the direct forces. The optical permittivity is from r²SCAN in VASP.", "check_against_measurements": {"summary": "This method failed its check, against internal photoemission from one group on 12 channels and photoemission from seven groups on silicon. Between channels, a change in the insulator's conduction edge over the channel's valence edge was 0.68 eV off (root mean square), where 0.5 was allowed and predicting no change gives 0.70. A change of insulator was 0.69 eV off for electrons, against 0.64, and 0.87 for holes, against 0.92. Without silica, both were about twice as far off as predicting no change. Against internal photoemission, the conduction edges of insulators other than silica lay 0.5 eV too low on silicon, on average, and 0.5 eV too high on germanium. Barriers for holes were 0.7 eV too high on average, and Al₂O₃'s and HfO₂'s on silicon 0.9 to 2.3 eV too high. Nine of the alloy channels weren't compared, SiGe among them. The channel's gap, which the barrier for electrons subtracts, is unchecked, as are the density, the permittivity and the bonds.", "properties": {}}, "known_limit": "Where our DFT code holds a lanthanide's 4f shell in the core, it uses pslibrary's PAW files with an added f projector. That projector was set by agreement with VASP, so a repeat in VASP isn't wholly independent.", "caveats": ["The learned potential treated Tm as Lu. DFT has Tm with its 4f shell in the core, so the edges leave out any 4f levels.", "By our own rule, a cell is partly crystallised if its cations' strongest Bragg peak is over half a perfect crystal's. Glassy ones have 0.15 to 0.4 of it, and some lie between.", "The hybrid's gaps of these glasses can miss those of real films by about 2 eV either way. Silica's is 9.9 eV against a measured 8.9 (Afanas'ev and Stesmans, 2000)."], "quench_ps": 14.1, "partly_crystallised": false, "density_g_cm3": 5.452, "optical_permittivity_zz": 4.167, "gap_ev": {"r2scan": 3.603, "hse06": 4.656, "dielectric_dependent_pbe0": 5.331, "dielectric_dependent_pbe0_with_vibrations": 5.047}, "cations": {"Nb": {"anions_around": 5.762, "median_bond_angstrom": 1.964}, "Tm": {"anions_around": 6.667, "median_bond_angstrom": 2.254}}, "largest_force_left_ev_angstrom": 0.045, "structure_from_learned_potential": {"lattice_angstrom": [[11.109, 0.0, 0.0], [0.0, 11.109, 0.0], [0.0, 0.0, 11.109]], "sites_fractional": [["Nb", 0.6645, 0.6599, 0.8614], ["O", 0.254, 0.3046, 0.8469], ["Nb", 0.3997, 0.8581, 0.9039], ["O", 0.7347, 0.8136, 0.7538], ["O", 0.9104, 0.4503, 0.4586], ["O", 0.2504, 0.5237, 0.9737], ["Nb", 0.5764, 0.2988, 0.5037], ["Nb", 0.941, 0.3656, 0.1302], ["Nb", 0.9262, 0.3098, 0.5499], ["Nb", 0.2639, 0.1517, 0.9547], ["Nb", 0.1434, 0.625, 0.8786], ["Tm", 0.265, 0.2756, 0.5283], ["Tm", 0.1456, 0.8611, 0.0727], ["O", 0.5814, 0.2807, 0.6809], ["O", 0.0559, 0.6782, 0.0155], ["O", 0.7577, 0.7728, 0.1722], ["O", 0.5764, 0.6718, 0.3046], ["O", 0.343, 0.717, 0.4205], ["Nb", 0.8638, 0.0496, 0.0672], ["O", 0.4922, 0.414, 0.8904], ["O", 0.0003, 0.7601, 0.222], ["O", 0.2689, 0.7579, 0.9531], ["O", 0.6562, 0.5538, 0.9911], ["O", 0.8891, 0.0511, 0.2363], ["O", 0.0999, 0.4633, 0.2201], ["O", 0.5327, 0.9514, 0.9544], ["Nb", 0.0409, 0.0352, 0.5784], ["O", 0.8221, 0.7256, 0.9304], ["O", 0.2382, 0.8018, 0.2327], ["Tm", 0.7557, 0.1927, 0.7468], ["O", 0.5095, 0.7291, 0.8509], ["O", 0.5275, 0.3184, 0.1245], ["O", 0.4101, 0.1528, 0.8621], ["O", 0.1922, 0.6582, 0.7088], ["O", 0.6798, 0.0403, 0.6699], ["Nb", 0.5478, 0.954, 0.1316], ["O", 0.6878, 0.5654, 0.7351], ["O", 0.3252, 0.9642, 0.4319], ["O", 0.7608, 0.2282, 0.5241], ["O", 0.0526, 0.5025, 0.8271], ["Tm", 0.9968, 0.5915, 0.3401], ["O", 0.6304, 0.9303, 0.2865], ["O", 0.7716, 0.3677, 0.1137], ["O", 0.2765, 0.261, 0.0984], ["Nb", 0.0751, 0.1168, 0.295], ["O", 0.6431, 0.4425, 0.4815], ["O", 0.4228, 0.3297, 0.4263], ["Nb", 0.6621, 0.8903, 0.6099], ["O", 0.8984, 0.5467, 0.1614], ["O", 0.0814, 0.9771, 0.4008], ["Tm", 0.7681, 0.5733, 0.554], ["O", 0.9775, 0.267, 0.2592], ["O", 0.4971, 0.9038, 0.5862], ["O", 0.8707, 0.3547, 0.7013], ["O", 0.9571, 0.1442, 0.6815], ["O", 0.0905, 0.3322, 0.5975], ["O", 0.1151, 0.132, 0.8927], ["Nb", 0.8965, 0.7072, 0.1055], ["O", 0.4639, 0.8071, 0.1172], ["O", 0.0604, 0.3682, 0.0123], ["O", 0.658, 0.7286, 0.5225], ["O", 0.1892, 0.107, 0.6123], ["Nb", 0.4289, 0.3097, 0.7808], ["O", 0.9326, 0.6531, 0.629], ["Tm", 0.421, 0.2359, 0.257], ["Nb", 0.6296, 0.3753, 0.0122], ["O", 0.7578, 0.9244, 0.4702], ["O", 0.0988, 0.7095, 0.4591], ["Nb", 0.8879, 0.8663, 0.8344], ["O", 0.1149, 0.0448, 0.1537], ["O", 0.9477, 0.8935, 0.0176], ["Nb", 0.6956, 0.7715, 0.3481], ["O", 0.4083, 0.1461, 0.5919], ["Nb", 0.2232, 0.4281, 0.1075], ["Nb", 0.0677, 0.7435, 0.6368], ["O", 0.3432, 0.4914, 0.203], ["O", 0.8282, 0.6686, 0.3829], ["Nb", 0.3475, 0.9932, 0.5988], ["O", 0.2876, 0.9822, 0.9916], ["O", 0.594, 0.1909, 0.3639], ["O", 0.3447, 0.9207, 0.76], ["O", 0.2145, 0.2014, 0.344], ["O", 0.6841, 0.2602, 0.9096], ["O", 0.3579, 0.387, 0.6544], ["Tm", 0.757, 0.0903, 0.3758], ["O", 0.8399, 0.0212, 0.8675], ["O", 0.7007, 0.0452, 0.0848], ["O", 0.0457, 0.7869, 0.8184], ["Tm", 0.4009, 0.6722, 0.2407], ["Tm", 0.0648, 0.3073, 0.8042], ["Nb", 0.2248, 0.825, 0.4001], ["O", 0.1749, 0.8871, 0.5863], ["O", 0.9657, 0.1486, 0.4572], ["O", 0.9094, 0.2028, 0.0346], ["O", 0.9516, 0.9028, 0.6587], ["O", 0.439, 0.0634, 0.1784]]}, "structure_after_r2scan": {"lattice_angstrom": [[11.147, 0.044, 0.027], [0.044, 11.214, -0.132], [0.027, -0.132, 11.033]], "sites_fractional": [["Nb", 0.6676, 0.6585, 0.8631], ["O", 0.2637, 0.2967, 0.8216], ["Nb", 0.4048, 0.8518, 0.9072], ["O", 0.7317, 0.8208, 0.7552], ["O", 0.9129, 0.4568, 0.4659], ["O", 0.2474, 0.5205, 0.9662], ["Nb", 0.5482, 0.3116, 0.5181], ["Nb", 0.9458, 0.3622, 0.1316], ["Nb", 0.9269, 0.3162, 0.555], ["Nb", 0.2707, 0.1473, 0.9529], ["Nb", 0.1429, 0.6264, 0.8749], ["Tm", 0.2645, 0.2723, 0.5368], ["Tm", 0.141, 0.8642, 0.0683], ["O", 0.5879, 0.2633, 0.6873], ["O", 0.0545, 0.6829, 0.0139], ["O", 0.753, 0.7725, 0.1649], ["O", 0.5637, 0.6822, 0.3011], ["O", 0.3306, 0.7108, 0.411], ["Nb", 0.873, 0.0492, 0.0886], ["O", 0.4921, 0.4078, 0.8996], ["O", 0.9939, 0.7601, 0.2234], ["O", 0.2692, 0.7559, 0.9552], ["O", 0.6601, 0.5512, 0.9882], ["O", 0.8729, 0.0621, 0.2581], ["O", 0.1015, 0.4641, 0.218], ["O", 0.5347, 0.951, 0.9455], ["Nb", 0.0429, 0.0341, 0.5823], ["O", 0.8211, 0.7277, 0.9288], ["O", 0.2336, 0.8133, 0.2296], ["Tm", 0.7631, 0.1843, 0.7408], ["O", 0.5107, 0.7247, 0.8488], ["O", 0.5382, 0.3197, 0.1321], ["O", 0.4219, 0.1495, 0.8691], ["O", 0.1847, 0.6561, 0.7039], ["O", 0.7135, 0.0418, 0.6148], ["Nb", 0.5536, 0.9574, 0.1263], ["O", 0.6943, 0.5667, 0.734], ["O", 0.3295, 0.9547, 0.4392], ["O", 0.7698, 0.2478, 0.5281], ["O", 0.0513, 0.5043, 0.8286], ["Tm", 0.993, 0.5911, 0.3405], ["O", 0.619, 0.9302, 0.2845], ["O", 0.778, 0.3714, 0.1146], ["O", 0.2811, 0.2633, 0.0932], ["Nb", 0.0687, 0.1196, 0.3039], ["O", 0.626, 0.4464, 0.4917], ["O", 0.4043, 0.337, 0.4195], ["Nb", 0.6678, 0.8802, 0.6045], ["O", 0.903, 0.5459, 0.157], ["O", 0.0803, 0.9772, 0.4035], ["Tm", 0.7616, 0.5733, 0.5463], ["O", 0.9823, 0.2724, 0.2664], ["O", 0.5054, 0.9126, 0.6], ["O", 0.8787, 0.3512, 0.7136], ["O", 0.9632, 0.1456, 0.6874], ["O", 0.0946, 0.3343, 0.6022], ["O", 0.121, 0.1363, 0.894], ["Nb", 0.8972, 0.703, 0.1029], ["O", 0.4612, 0.8137, 0.1015], ["O", 0.0629, 0.3641, 0.0097], ["O", 0.6508, 0.7282, 0.5214], ["O", 0.1908, 0.1031, 0.6177], ["Nb", 0.4404, 0.3001, 0.7868], ["O", 0.9243, 0.6617, 0.6262], ["Tm", 0.4235, 0.2382, 0.2559], ["Nb", 0.6363, 0.3743, 0.0151], ["O", 0.7618, 0.8985, 0.4524], ["O", 0.0913, 0.7148, 0.4566], ["Nb", 0.8861, 0.8704, 0.8363], ["O", 0.0836, 0.0432, 0.1537], ["O", 0.9426, 0.8958, 0.0177], ["Nb", 0.6943, 0.7707, 0.3351], ["O", 0.406, 0.1424, 0.5969], ["Nb", 0.2246, 0.4298, 0.1022], ["Nb", 0.0616, 0.7464, 0.6355], ["O", 0.3432, 0.4985, 0.1929], ["O", 0.8172, 0.6563, 0.3724], ["Nb", 0.3478, 0.9905, 0.6063], ["O", 0.284, 0.9849, 0.9956], ["O", 0.5791, 0.1935, 0.3875], ["O", 0.3413, 0.9179, 0.7655], ["O", 0.2131, 0.1911, 0.3481], ["O", 0.6892, 0.2596, 0.9093], ["O", 0.4008, 0.3747, 0.6381], ["Tm", 0.7417, 0.0883, 0.4114], ["O", 0.8414, 0.0244, 0.8601], ["O", 0.7096, 0.0327, 0.0815], ["O", 0.0458, 0.7924, 0.8193], ["Tm", 0.3935, 0.682, 0.2266], ["Tm", 0.0672, 0.306, 0.8043], ["Nb", 0.2192, 0.8261, 0.4008], ["O", 0.1726, 0.8855, 0.5885], ["O", 0.9708, 0.1518, 0.4656], ["O", 0.9118, 0.1994, 0.0442], ["O", 0.9499, 0.9045, 0.6579], ["O", 0.4454, 0.0695, 0.1679]]}, "run_times": ["r²SCAN and HSE06 on the channel's crystal in our DFT code (8 atoms): 26 s on 16 vCPUs (Intel Xeon).", "melt and quench of the insulator on the channel with PET-MAD, 10 runs (213 atoms): 555 to 1,135 s each on 16 vCPUs (AMD EPYC, Intel Xeon).", "r²SCAN relaxation of the stack in our DFT code, 10 runs (213 atoms): 129 to 324 s each on 16 vCPUs (AMD EPYC, Intel Xeon).", "melt, quench and vibrations of the glass with PET-MAD, on its energy's gradient, 6 runs (96 atoms): 3,043 to 3,505 s each on 4 vCPUs (AMD EPYC).", "r²SCAN relaxation of the glass in our DFT code, 6 runs (96 atoms): 178 to 826 s each on 16 vCPUs (AMD EPYC, Intel Xeon).", "levels of the glass in our DFT code, once with HSE06 and twice with dielectric-dependent PBE0, 6 runs (96 atoms): 196 to 402 s each on 16 vCPUs (AMD EPYC)."]}